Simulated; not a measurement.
{"formula": "LaSb2", "space_group": "Cmce", "property": "Seebeck coefficient against doping and temperature", "of": {"carriers": "holes"}, "method": {"name": "Boltzmann equation at a constant relaxation time, on r²SCAN's bands with spin–orbit coupling and without rVV10", "program": "The DFT code and BoltzTraP2 26.3.1", "known_error": "In our tests on six undoped semimetals at 300 K, it had the wrong sign in four, and missed the measured coefficients by 9 to 177 μV/K. In later tests with the DFT code on ScAs and WSi₂, whose bands overlap by over 1 eV, it had the right signs, and missed their small coefficients by up to 7 μV/K. Our only test on a doped crystal whose bands overlap by over 0.1 eV in r²SCAN was Cu₃SbSe₄, which is really a semiconductor, and there it missed measured coefficients by up to 340 μV/K."}, "notes": ["BoltzTraP2 interpolated the bands from 697 k-points that symmetry leaves distinct, and misses further points near the edges by about 15 meV.", "Each mass is that of one parabolic band with as many holes and the same conductivity or Seebeck coefficient. Those are of the holes alone, and count the undoped crystal's own among them.", "While one sign of carrier conducts, the coefficient depends on how the relaxation time changes with energy, and not on its length. The second set of values has scattering in proportion to the density of states, which in doped crystals missed measurements by more, nearly always falling short, and sometimes had the wrong sign. Among undoped semimetals it had the measured sign in CoSi, NbP, NbAs, TaAs and ScAs, but on r²SCAN's bands not in Fe₂VAl.", "Doping only moves the Fermi level in the static crystal's bands, which is crude at 10²¹ per cm³. Phonon drag and polarons are left out, and whether the crystal can be so doped or so heated isn't calculated."], "caution": "Some of these results are doubtful; see the notes after them.", "values": {"seebeck_coefficient_microvolt_per_K": null}, "structure": {"cell": {"a": 6.328, "b": 6.208, "c": 18.738}, "sites": [["La", "8f", 0, 0.1346, 0.1099], ["Sb", "8e", 0.25, 0.3696, 0.25], ["Sb", "8f", 0, 0.1295, 0.4383]], "relaxed_in": "r²SCAN+rVV10", "starting_structure": "a calculated one from the Materials Project"}, "ground_state": {"method": "r²SCAN+rVV10", "program": "dft", "energy_above_hull_meV_per_atom": 0, "magnetic_order": "none"}, "notes_on_the_results": {"notes": ["The interpolation misses further points near the edges by about 15 meV, which is more than our check allows. So the figures are only a guide, and aren't counted as this crystal's values.", "The undoped crystal's own electrons and holes change the coefficient by 10 μV/K or more up to 10²¹ per cm³ at 300 K, up to 10²¹ at 600 K and up to 10²¹ at 900 K, and the second set's often at heavier doping and lower temperature too. Those values, of which some even have their sign reversed, hang on the overlap, and on giving electrons and holes the same relaxation time. r²SCAN can close a real gap.", "The bands have an overlap of 0.47 eV, against an overlap of 0.53 eV without spin–orbit coupling. A narrow gap or an overlap can change much with the method, and these results with it. r²SCAN puts empty f bands too low and filled ones too high, so these results would be unreliable if the narrow f bands of La lay near a band edge, which this calculation doesn't tell.", "Within 0.3 eV of their top, the valence bands have maxima at a point near k = (0, 0.29, 0) (2 valleys), at a point near k = (0, 0.24, 0.5) (2 valleys, 0.02 eV lower) and at a point near k = (0.4, 0.07, 0) (2 valleys, 0.30 eV lower). Here k is in the reciprocal axes of the conventional cell. Valleys with a barrier of under 15 meV between them count as one.", "If the real crystal has a gap, even HSE06 may leave it too narrow or closed, since the structure was relaxed without one, which can move the bonds that set it.", "The undoped values hang on the overlap, and the coefficient above all on the assumption that electrons and holes have the same relaxation time.", "The values without an axis are for grains of all orientations side by side. It can conduct under 5% as well along c as it does at best, so the coefficient there is of little use, and a few carriers of the other sign can set it.", "No doping that was calculated gives the coefficient the carriers' own sign, so they have no power factor."]}, "run_times": {"this_property": ["r²SCAN single point (12 atoms, 24 k-points): 11 s on 4 vCPUs (AMD EPYC).", "r²SCAN single point (12 atoms, 256 k-points): 13 s on 16 vCPUs (AMD EPYC).", "r²SCAN single point with band energies, 4 runs (12 atoms, 196 k-points): from 13 s (bands at 22 k-points) to 36 s (bands at 400 k-points) on 16 vCPUs (AMD EPYC), summing to 89 s.", "r²SCAN+SOC single point with band energies, 6 runs (12 atoms, 196 k-points): from 76 s (bands at 31 k-points) to 2.4 min (bands at 175 k-points) on 16 vCPUs (AMD EPYC), summing to 12 min.", "BoltzTraP2, band interpolation and Boltzmann transport (12 atoms, 16 bands, 697 irreducible k-points): 22 s on 4 vCPUs (AMD EPYC).", "BoltzTraP2, band interpolation and search for valleys (12 atoms, 16 bands, 697 irreducible k-points): 17 s on 4 vCPUs (AMD EPYC).", "Together these used 3.7 vCPU-hours."]}}